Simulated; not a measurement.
{"step": "Rh(C2H4)2(acac)* → Rh(CH3C(O)CHC(CH2)O)(C2H4)2* + H*", "covered_by": "Al*, 10 in the cell, or 5.6 a nm²", "abbreviations": {"acac": "acetylacetonate, C5H7O2"}, "face": "Rh(211)", "about": "Part of a network of reactions for the thermal atomic layer deposition of Rh on itself. The slab was cut from the crystal at rev-vdW-DF2's lattice (a = 3.811 Å), and is 8.4 Å thick, with its lowest 50% of atoms held. It has (111) terraces three atoms wide, between (100) steps. In rev-vdW-DF2's tests of this slab with Cl, CO and an adatom, a finer k-mesh than the energies' moved an energy of adsorption by up to 0.02 eV (1.3%), a wider cell (where the site was the same) by 0.006 eV (0.4%), and more held layers by 0.03 eV (1.7%), where the percentages are of those energies' mean size. The clean slab has no moment in rev-vdW-DF2, but r²SCAN+rVV10 has a magnetic state that is 2 meV an atom lower, which isn't used.", "method": "Plane-wave PAW DFT in our DFT code. rev-vdW-DF2 made the structures and vibrations, from starts that learned potentials proposed, and r²SCAN+rVV10, optB88-vdW and RPBE are single points on those structures. optB88-vdW is close kin to rev-vdW-DF2, so their agreement shows little. RPBE has no dispersion, so it binds large fragments too weakly, to the slab and to each other. A star marks what is adsorbed. Energies are electronic, with no zero-point energy unless they say so. PET-MAD ran with D3 dispersion. The slab is Rh120, with its lowest 60 atoms held, in a cell of 1.78 nm² by 27.5 Å, with a dipole correction. Its k-mesh is 2×2 shifted for structures and 2×2 shifted for energies, which are extrapolated from a Gaussian smearing of 0.2 eV. Each energy had a search for lower electronic states. rev-vdW-DF2's also tested for a magnet, and the other methods have spin only where it found one. In a bond or a structure the slab's atoms are marked (s) and the layer's (l), and z is from the slab's highest atom under the layer alone. Atoms count as bonded within 1.22 times the sum of their covalent radii plus 0.1 Å, and hollows of different stacking aren't told apart. Wavenumbers are with the slab held still, so by the reduced mass the stretch of a bond to one of its atoms is too low, by up to about half where that atom is much the lighter. The layer is held still too, so the stretch of a heavy atom's bond to one of its light atoms can be several times too low. The layer serves as the surface. Its atoms stay near their places in the lowest arrangement found in which all touch the slab, and none of the slab's moves by over about 1.8 Å. Each energy is taken against that layer alone. Whatever the equation names is added to the whole layer. Whether such a layer would form, or last at a process's temperature, isn't tested here. Each reactant and product is at its lowest found, in a cell of its own with the whole layer.", "the_layer_alone_in_rev-vdW-DF2": {"copies_by_their_bonds": {"Al to 5 Rh": 10}, "contacts_of_bonding_length_between_copies": {"Al–Al": 10}}, "search": "The learned potential PET-MAD began 18 scans and 40 guesses with the bonds half made, and refined the lowest. DFT tried 3 of its lowest paths, and a lower one may exist. Moves between sites are taken to be faster than the step.", "known_errors": ["Against 15 barriers of small molecules on Ru, Rh, Ir and NiAl, derived from measurements (three are those of functionals that match molecular beams, one of them RPBE), the mean absolute error was 0.41 eV (46% of the mean size) in rev-vdW-DF2, 0.50 (55%) in r²SCAN+rVV10, 0.35 (39%) in optB88-vdW and 0.16 (18%) in RPBE. On average rev-vdW-DF2 put the 7 from the gas 0.56 eV (77%) too low, the 5 splittings on the surface 0.29 eV (31%) too low and the 3 recombinations 0.28 eV (22%) too high. In rev-vdW-DF2, 29 differences between them of over 0.2 eV (0.87 on average) were 58% off, and 86% had the right sign. So rev-vdW-DF2 missed our pass mark (0.2 eV and 25%, with differences under 50% off and 85% right in sign). RPBE met it. Trends between faces are barely tested. No measured case had a halogen, a precursor or a large ligand, or was on Mo or a silicide.", "In all 26 whole reactions that were checked against tabulated enthalpies (of metal halides, carbonyls and RuO₄), all four methods put the way from the gaseous precursor to the film too far uphill, by a mean 1.6 to 1.9 eV a molecule (47% to 57% of the mean size). Their spread doesn't show this error, and how it's shared among the steps is unknown.", "That check is of clean faces. Among spectators only two values were checked, water's binding among O on Ru and CO's barrier to burning among O on Rh (with 0.44 of a layer, against the measured 0.5), and the mean absolute error was 0.18 eV (20% of the mean size) in rev-vdW-DF2, 0.33 (37%) in r²SCAN+rVV10, 0.18 (21%) in optB88-vdW and 0.27 (30%) in RPBE. These are too few for a pass.", "A lower arrangement may exist. A fragment that is no step's reactant has seldom had such a start.", "Of 161 random states and tops on covered faces, a search twice as long from another seed found one lower by over 0.1 eV for 29 (18%), by 1.12 eV at most, and only a higher one for 25. It found one for 1 of the 2 that had none.", "In 14 random cases with no spin in the narrower cells, VASP's r²SCAN+rVV10 gave the saddles' heights over their two ends within 0.008 eV of this program's on average (1.0% of their mean size), and 0.04 eV at worst."], "outcome": "The top is a saddle that was converged on DFT's forces, with a negative curvature along its mode. DFT relaxations from its two sides gave the structures before and after it. Those could stop at 0.05 eV/Å, so either may be a shelf and no true minimum.", "top_above_the_reactants_eV": {"covered": {"rev-vdW-DF2": 0.37, "r²SCAN+rVV10": 0.18, "optB88-vdW": 0.65, "RPBE": 1.21, "range": "1.03 eV, 171% of their mean size (0.47 eV without RPBE)"}, "clean": {"rev-vdW-DF2": 0.34, "r²SCAN+rVV10": 0.31, "optB88-vdW": 0.42, "RPBE": 0.48}}, "top_above_the_free_molecule_eV": {"covered": {"rev-vdW-DF2": -2.34, "r²SCAN+rVV10": -2.95, "optB88-vdW": -2.25, "RPBE": 0.56, "range": "3.51 eV, 173% of their mean size (0.70 eV without RPBE)", "signs": "differ, but only by RPBE's"}, "clean": {"rev-vdW-DF2": -2.42, "r²SCAN+rVV10": -3.07, "optB88-vdW": -2.34, "RPBE": 0.44}}, "rise_of_the_top_from_the_clean_face_eV": {"rev-vdW-DF2": 0.08, "r²SCAN+rVV10": 0.11, "optB88-vdW": 0.09, "RPBE": 0.13, "range": "0.05 eV, 49% of their mean size (0.03 eV without RPBE)", "signs": "agree"}, "rates": {"about": "By transition-state theory, at kT/h over the highest in free energy of the top and the two sides, with no tunnelling, diffusion or count of equivalent paths. Where two fragments meet, a constant is per site, and is to be multiplied by both coverages. The adsorbate's atoms vibrate harmonically on a rigid slab, with imaginary modes and those under 50 cm⁻¹ raised to that, which understates the entropy of what is loosely bound. They leave out the layer's own vibrations and the entropy of its arrangements. The products apart have no energy here, so no rise to them is counted.", "°C": [200, 300, 400], "forward": {"rev-vdW-DF2_zero_point_change_to_the_top_eV": -0.21, "rev-vdW-DF2_prefactor_over_the_top_at_300_°C_per_s": "1.5e+11", "log10_rate_constant_per_s": {"rev-vdW-DF2": [9.4, 9.7, 10.0], "r²SCAN+rVV10": [11.5, 11.5, 11.5], "optB88-vdW": [6.5, 7.3, 7.9], "RPBE": [0.5, 2.3, 3.7], "range": [11.0, 9.2, 7.8], "range_without_RPBE": [5.0, 4.2, 3.6]}}, "from_the_gas": {"about": "Of an ideal gas that is trapped at every collision, and then either leaves or takes this step, on 15 sites a nm².", "collisions_per_site_and_s_at_10_Pa": [5000.0, 4600.0, 4200.0], "log10_chance_per_collision": {"rev-vdW-DF2": [0.0, 0.0, 0.0], "r²SCAN+rVV10": [0.0, 0.0, 0.0], "optB88-vdW": [0.0, 0.0, 0.0], "RPBE": [-10.6, -9.8, -9.3], "range": [10.6, 9.8, 9.3], "range_without_RPBE": [0.0, 0.0, 0.0]}}}, "in_rev-vdW-DF2": {"apart": {"Rh(C2H4)2(acac)*": "Rh to 1 Al and 2 Rh; O to 1 Al (×2)"}, "along_the_path": {"before": {"eV_against_the_top_on_the_structures_mesh": -0.38, "parting_C14–H15_Å": 1.1, "bonded": "Rh to 2 Al and 1 Rh; C to 1 Rh; O to 1 Al (×2); C to 2 Rh; C to 1 Al and 1 Rh"}, "top": {"eV_against_the_top_on_the_structures_mesh": 0.0, "parting_C14–H15_Å": 1.47, "bonded": "Rh to 2 Al and 1 Rh; C to 1 Rh (×2); H to 1 Rh (×2); O to 1 Al (×2); C to 3 Rh; C to 1 Al and 1 Rh"}, "after": {"eV_against_the_top_on_the_structures_mesh": -0.52, "parting_C14–H15_Å": 2.35, "bonded": "Rh to 2 Al and 1 Rh; C to 1 Rh (×2); H to 3 Rh; O to 1 Al (×2); C to 2 Rh; H to 1 Rh; C to 1 Al and 1 Rh"}}, "at_the_top": {"bonds_to_the_slab_Å": {"Rh1–Al(l)": [2.7, 2.74], "Rh1–Rh(s)": [2.78], "C14–Rh(s)": [2.27], "H15–Rh(s)": [1.7], "C18–Rh(s)": [2.21], "O19–Al(l)": [1.8], "C20–Rh(s)": [2.37, 2.49, 2.51], "H21–Rh(s)": [1.96], "C22–Rh(s)": [2.19], "C22–Al(l)": [2.54], "O27–Al(l)": [1.79]}, "own_bonds_Å": {"Rh1–C2": 2.17, "Rh1–C5": 2.16, "C2–C5": 1.4, "Rh1–C8": 2.12, "Rh1–C11": 2.12, "C8–C11": 1.41, "C14–C18": 1.49, "C18–O19": 1.37, "C18–C20": 1.46, "C20–C22": 1.46, "C22–C23": 1.52, "Rh1–O27": 2.24, "C22–O27": 1.42}, "bader_charge_e": -1.51, "bader_charges_e": {"Rh1": 0.25, "C2": -0.07, "C5": -0.09, "C8": -0.09, "C11": -0.08, "C14": -0.12, "C18": 0.52, "O19": -1.3, "C20": -0.15, "C22": 0.41, "C23": 0.03, "O27": -1.28}, "work_function_eV": {"the_layer_alone": 4.77, "with_it": 4.17}, "wavenumbers_cm-1": "901i 39 54 68 83 90 98 108 143 180 186 188 205 221 234 252 253 290 349 353 365 381 413 419 427 439 467 500 552 602 618 643 681 716 782 785 793 826 886 902 916 930 947 952 977 991 1007 1011 1026 1074 1141 1173 1180 1181 1210 1225 1227 1336 1338 1378 1396 1406 1408 1420 1479 1498 1613 2562 2870 2929 2968 2981 2992 3003 3023 3027 3041 3065 3085 3099 3125", "structure_Å": "Rh1 0.00 0.00 2.66; C2 1.10 -0.38 4.49; H3 0.87 -1.35 4.91; H4 2.15 -0.24 4.20; C5 0.27 0.73 4.68; H6 0.66 1.75 4.57; H7 -0.65 0.64 5.26; C8 -2.06 -0.32 3.04; H9 -2.35 0.32 3.88; H10 -2.63 -0.17 2.12; C11 -1.36 -1.52 3.25; H12 -1.42 -2.32 2.50; H13 -1.12 -1.86 4.26; C14 4.97 -1.73 1.99; H15 5.33 -2.79 1.03; H16 4.64 -2.59 2.59; H17 5.74 -1.18 2.54; C18 3.79 -0.92 1.57; O19 2.58 -1.45 1.93; C20 3.98 0.52 1.49; H21 5.01 0.82 1.86; C22 3.04 1.61 1.71; C23 3.52 2.77 2.55; H24 2.88 3.65 2.40; H25 4.56 3.06 2.29; H26 3.49 2.48 3.62; O27 1.69 1.34 2.07; Rh(s) -0.89 -0.35 0.05; Al(l) 1.32 -1.31 0.65; Al(l) 0.80 1.42 0.51; Rh(s) 6.26 -1.69 0.12; Rh(s) 3.82 -0.79 -0.64; Rh(s) 3.22 1.87 -0.45; Rh(s) 5.81 1.03 0.08"}}, "notes": ["Rh(C2H4)2(acac)* is bound differently on the clean face (Rh to 2 Rh; C to 1 Rh (×3); H to 1 Rh; O to 1 Rh (×2)), so the two faces' values are of unlike states.", "The two faces' tops are bound in unlike ways, so their difference includes a change of path."], "doubts": ["Some of these results are doubtful; see the notes after them."], "notes_on_the_results": {"doubts": ["On PET-MAD 17 of 112 starts of Rh(C2H4)2(acac)* broke up, so it may split as it lands. Its state is only the lowest that stayed whole."]}, "run_times": ["a search for a fragment's layers with the learned potential PET-MAD (160 atoms): 5,094 s on 16 vCPUs (Intel Xeon).", "anneals by molecular dynamics, and relaxations with a learned potential, and not DFT (130 atoms): 38 s on one shared H100.", "relaxations with a learned potential, and not DFT (130 atoms): 1 s on one shared H100.", "rev-vdW-DF2 relaxation of a slab in our DFT code, 3 runs (130 atoms): 169 to 191 s each on 16 vCPUs (AMD EPYC, Intel Xeon).", "rev-vdW-DF2 single point on a slab in our DFT code, with a search for lower electronic states, 4 runs (130 to 157 atoms): 129 to 1,827 s each on 16 vCPUs (Intel Xeon).", "a search for a fragment's poses with the learned potential PET-MAD (157 atoms): 3,822 s on 16 vCPUs (AMD EPYC).", "a search for a step's saddles with the learned potential PET-MAD (157 atoms): 2,534 s on 16 vCPUs (Intel Xeon).", "rev-vdW-DF2 search for a saddle and its ends in our DFT code, with the learned potential PET-MAD choosing the steps (157 atoms): 8,535 s on 16 vCPUs (Intel Xeon).", "r²SCAN+rVV10 single point on a slab in our DFT code, with a search for lower electronic states, 2 runs (130 to 157 atoms): 261 to 747 s each on 16 vCPUs (AMD EPYC, Intel Xeon).", "optB88-vdW single point on a slab in our DFT code, with a search for lower electronic states, 2 runs (130 to 157 atoms): 175 to 231 s each on 16 vCPUs (Intel Xeon).", "RPBE single point on a slab in our DFT code, with a search for lower electronic states, 2 runs (130 to 157 atoms): 141 to 273 s each on 16 vCPUs (Intel Xeon).", "rev-vdW-DF2 force constants of an adsorbate by finite differences in our DFT code, 5 runs (157 atoms): 2,477 to 4,799 s each on 16 vCPUs (Intel Xeon)."]}